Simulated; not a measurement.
{"formula": "CoInSn3", "space_group": "C2/m", "property": "electric field gradients and quadrupole couplings", "method": {"name": "r²SCAN", "program": "dft", "known_error": "In our tests on 74 crystals, 83 quadrupole couplings of various elements lay typically 10% from the measured ones, and within 25% four times in five, though small ones can be far off."}, "notes": ["The gradients are for atoms at rest. Vzz is the tensor's principal value of largest size. A coupling is the size of eQVzz/h, for the isotope's tabulated quadrupole moment Q (Stone, IAEA, INDC(NDS)-0833, 2021). A site's number counts its element's sites in the structure's order.", "Spin–orbit coupling is left out, which can move the gradients at and beside In and Sn. In our tests it moved some heavy elements' by next to nothing, and Bi's in Bi₂Se₃ by over half.", "The remaining notes are on the crystal's structure and ground state.", "r²SCAN puts the magnetic metals Cr, Fe and Co too low in energy beside many of their compounds, so one that has been made can seem unstable, most of all where that element is among its competing phases. r²SCAN puts grey tin, the reference for Sn, about 0.1 eV per atom too far below white tin, the metal (against the real difference in Mehl et al., arXiv:2010.07168). So a metal's formation energy can be about 0.1 eV too high for each Sn atom, as our fit to measured intermetallics also finds, with a wide scatter. That changes its energy above the hull only where elemental Sn is a competing phase."], "caution": "Some of these results are doubtful; see the notes after them.", "structure": {"cell": {"a": 10.523, "b": 8.216, "c": 6.549, "beta": 128.05}, "sites": [["Co", "4i", 0.2416, 0, 0.3735], ["In", "4i", 0.448, 0, 0.2358], ["Sn", "4i", 0.061, 0, 0.8426], ["Sn", "8j", 0.2364, 0.3045, 0.2707]], "relaxed_in": "r²SCAN", "starting_structure": "a calculated one from the Alexandria database"}, "values": {"sites": {"Co": {"Vzz_1e21_V_per_m2": 1.26, "asymmetry": 0.15, "isotope": "59Co", "quadrupole_coupling_size_MHz": 12.8, "highest_NQR_line_MHz": 2.73}, "In": {"Vzz_1e21_V_per_m2": 13.2, "asymmetry": 0.54, "Vzz_axis": "along b", "isotope": "115In", "quadrupole_coupling_size_MHz": 247, "highest_NQR_line_MHz": 40.2}, "Sn1": {"Vzz_1e21_V_per_m2": 15.2, "asymmetry": 0.69}, "Sn2": {"Vzz_1e21_V_per_m2": 15.3, "asymmetry": 0.61}}}, "ground_state": {"method": "r²SCAN", "program": "dft", "energy_above_hull_meV_per_atom": 130, "magnetic_order": "none"}, "notes_on_the_results": {"notes": ["By Löwdin's projections, In's p orbital along the axis of Vzz holds 0.56 electrons, and the two across it 0.69 each on average. These counts move charge from anions to cations, so they compare only between sites with like neighbours, and to about 0.03 electron. In our tests an imbalance of under 0.2 electron followed the gradient poorly.", "At Co, Sn1 and Sn2, a coarser mesh of k-points may change the gradient by up to a quarter, or by 0.04 × 10²¹ V/m² where it is small."]}, "run_times": {"this_property": ["r²SCAN single point with electric field gradients, 2 runs (10 atoms): 27 s (864 k-points) and 47 s (1,872 k-points) on 16 vCPUs (AMD EPYC).", "r²SCAN single point (10 atoms, 384 k-points): 20 s on 16 vCPUs (AMD EPYC).", "Together these used 25 vCPU-minutes."]}}